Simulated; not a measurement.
{"fragment": "MoBr2", "formula": "MoBr2", "covered_by": "B*, 26 in the cell, or 23.2 a nm²", "face": "Mo(110)", "about": "Part of a network of reactions for the thermal atomic layer deposition of Mo on itself. The slab was cut from the crystal at rev-vdW-DF2's lattice (a = 3.149 Å), and is 6.7 Å thick, with its lowest 50% of atoms held. In rev-vdW-DF2's tests of this slab with Cl, CO and an adatom, a finer k-mesh than the energies' moved an energy of adsorption by up to 0.03 eV (1.5%), a wider cell (where the site was the same) by 0.02 eV (0.8%), and more held layers by 0.02 eV (0.9%), where the percentages are of those energies' mean size. ", "method": "Plane-wave PAW DFT in our DFT code. rev-vdW-DF2 made the structures and vibrations, from starts that learned potentials proposed, and r²SCAN+rVV10, optB88-vdW and RPBE are single points on those structures. optB88-vdW is close kin to rev-vdW-DF2, so their agreement shows little. RPBE has no dispersion, so it binds large fragments too weakly, to the slab and to each other. A star marks what is adsorbed. Energies are electronic, with no zero-point energy unless they say so. PET-MAD ran with D3 dispersion. The slab is Mo64, with its lowest 32 atoms held, in a cell of 1.12 nm² by 25 Å, with a dipole correction. Its k-mesh is 2×2 shifted for structures and 3×3 for energies, which are extrapolated from a Gaussian smearing of 0.2 eV. Each energy had a search for lower electronic states. rev-vdW-DF2's also tested for a magnet, and the other methods have spin only where it found one. In a bond or a structure the slab's atoms are marked (s) and the layer's (l), and z is from the slab's highest atom under the layer alone. Atoms count as bonded within 1.22 times the sum of their covalent radii plus 0.1 Å, and hollows of different stacking aren't told apart. Wavenumbers are with the slab held still, so by the reduced mass the stretch of a bond to one of its atoms is too low, by up to about half where that atom is much the lighter. The layer is held still too, so the stretch of a heavy atom's bond to one of its light atoms can be several times too low. The layer serves as the surface. Its atoms stay near their places in the lowest arrangement found in which all touch the slab, and none of the slab's moves by over about 1.8 Å. Each energy is taken against that layer alone. Whatever the equation names is added to the whole layer. Whether such a layer would form, or last at a process's temperature, isn't tested here.", "the_layer_alone_in_rev-vdW-DF2": {"copies_by_their_bonds": {"B to 3 Mo": 22, "B to 4 Mo": 4}, "contacts_of_bonding_length_between_copies": {"B–B": 40}}, "known_errors": ["Against 9 binding energies of H, O and small molecules on Ru, Rh and Ir, derived from measurements, the mean absolute error was 0.33 eV (29% of the mean size) in rev-vdW-DF2, 0.49 (43%) in r²SCAN+rVV10, 0.33 (29%) in optB88-vdW and 0.29 (25%) in RPBE. In rev-vdW-DF2, all of them were too strong. RPBE's error is mostly that of NH₃ and two alkanes, which it binds too weakly or not at all. In rev-vdW-DF2, 7 differences between them of over 0.2 eV (0.61 on average) were 25% off, and 100% had the right sign. So rev-vdW-DF2 missed our pass mark (0.2 eV and 25%, with differences under 50% off and 85% right in sign). Trends between faces are barely tested. No measured case had a halogen, a precursor or a large ligand, or was on Mo or a compound.", "In all 26 whole reactions that were checked against tabulated enthalpies (of metal halides, carbonyls and RuO₄), all four methods put the way from the gaseous precursor to the film too far uphill, by a mean 1.6 to 1.9 eV a molecule (47% to 57% of the mean size). Their spread doesn't show this error, and how it's shared among the steps is unknown.", "That check is of clean faces. Among spectators only two values were checked, water's binding among O on Ru and CO's barrier to burning among O on Rh (with 0.44 of a layer, against the measured 0.5), and the mean absolute error was 0.18 eV (20% of the mean size) in rev-vdW-DF2, 0.33 (37%) in r²SCAN+rVV10, 0.18 (21%) in optB88-vdW and 0.27 (30%) in RPBE. These are too few for a pass.", "A lower arrangement may exist. A fragment that is no step's reactant has seldom had such a start.", "Of 161 random states and tops on covered faces, a search twice as long from another seed found one lower by over 0.1 eV for 29 (18%), by 1.12 eV at most, and only a higher one for 25. It found one for 1 of the 2 that had none.", "In 14 random cases with no spin in the narrower cells, VASP's r²SCAN+rVV10 gave the saddles' heights over their two ends within 0.008 eV of this program's on average (1.0% of their mean size), and 0.04 eV at worst."], "search": "The learned potential PET-MAD relaxed 112 starts, and then 64 changes to the lowest. Another learned potential relaxed the lowest again, with more starts. DFT relaxed 4 of the proposed structures.", "reaction": "Mo(solid) + 2 HBr(g) → MoBr2* + H2(g)", "its_energy_eV": {"covered": {"rev-vdW-DF2": -3.76, "r²SCAN+rVV10": -4.0, "optB88-vdW": -3.77, "RPBE": -3.18, "range": "0.82 eV, 22% of their mean size (0.24 eV without RPBE)", "signs": "agree"}, "clean": {"rev-vdW-DF2": -3.22, "r²SCAN+rVV10": -3.44, "optB88-vdW": -3.41, "RPBE": -2.48}}, "rise_from_the_clean_face_eV": {"rev-vdW-DF2": -0.54, "r²SCAN+rVV10": -0.55, "optB88-vdW": -0.36, "RPBE": -0.71, "range": "0.35 eV, 65% of their mean size (0.19 eV without RPBE)", "signs": "agree"}, "in_rev-vdW-DF2": {"bonded": "Mo to 6 B and 1 Mo; Br to 1 B", "bonded_on_the_clean_face": "Mo to 4 Mo; Br to 1 Mo (×2)", "bonds_to_the_slab_Å": {"Mo1–B(l)": [2.19, 2.19, 2.22, 2.23, 2.25, 2.25], "Mo1–Mo(s)": [3.01], "Br3–B(l)": [2.08]}, "own_bonds_Å": {"Mo1–Br2": 2.41, "Mo1–Br3": 2.78}, "bader_charge_e": 0.35, "bader_charges_e": {"Mo1": 1.14, "Br2": -0.42, "Br3": -0.36}, "work_function_eV": {"the_layer_alone": 5.95, "with_it": 5.8}, "structure_Å": "Mo1 0.00 0.00 2.86; Br2 -0.58 0.41 5.17; Br3 2.22 -1.57 3.44; Mo(s) 0.08 -0.06 -0.15; B(l) 1.65 0.77 1.55; B(l) 0.19 1.78 1.60; B(l) -0.17 -1.81 1.55; B(l) -1.61 -0.77 1.60; B(l) 1.49 -1.05 1.56; B(l) -1.32 0.93 1.34"}, "run_times": ["a search for a fragment's layers with the learned potential PET-MAD (90 atoms): 1,291 s on 16 vCPUs (AMD EPYC).", "anneals by molecular dynamics, and relaxations with a learned potential, and not DFT (90 atoms): 108 s on one shared H100.", "relaxations with a learned potential, and not DFT, 2 runs (90 to 93 atoms): 1 to 23 s each on one shared H100.", "rev-vdW-DF2 relaxation of a slab in our DFT code, 9 runs (90 to 93 atoms): 45 to 397 s each on 16 vCPUs (AMD EPYC, Intel Xeon).", "rev-vdW-DF2 single point on a slab in our DFT code, with a search for lower electronic states, 4 runs (90 to 93 atoms): 34 to 449 s each on 16 vCPUs (AMD EPYC, Intel Xeon).", "a search for a fragment's poses with the learned potential PET-MAD (93 atoms): 409 s on 16 vCPUs (AMD EPYC).", "r²SCAN+rVV10 single point on a slab in our DFT code, with a search for lower electronic states, 2 runs (90 to 93 atoms): 176 to 268 s each on 16 vCPUs (AMD EPYC, Intel Xeon).", "optB88-vdW single point on a slab in our DFT code, with a search for lower electronic states, 2 runs (90 to 93 atoms): 68 to 79 s each on 16 vCPUs (AMD EPYC, Intel Xeon).", "RPBE single point on a slab in our DFT code, with a search for lower electronic states, 2 runs (90 to 93 atoms): 146 to 162 s each on 16 vCPUs (Intel Xeon).", "rev-vdW-DF2 force constants of an adsorbate by finite differences in our DFT code (93 atoms): 404 s on 16 vCPUs (Intel Xeon)."]}